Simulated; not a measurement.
{"property": "hyperfine couplings of a paramagnetic defect, as ESR and ENDOR would see them", "host": "tetragonal SrTiO₃", "formula": "SrTiO3", "defect": "Mo on a site of Ti", "symbol": "Mo_Ti", "charge": 1, "spin_S": "1/2", "method": "Every coupling is calculated by DFT, and not measured, in the plane-wave PAW program VASP 6.6.1 (a patched build), with the tensors as in Szász, Hornos, Marsman and Gali (Phys. Rev. B 88, 075202). Each is under its method's name: the screened hybrid HSE06; DD-PBE0, an unscreened hybrid with a share of 1/ε∞ = 0.177 of exact exchange (with ε∞ from r²SCAN in our DFT code); the meta-GGA r²SCAN; or the GGA PBEsol. With less exact exchange a trapped carrier tends to spread further. The cell has 130 sites, on r²SCAN's lattice from our DFT code, with the Γ point alone, a cutoff of 400 eV and the PAW files Mo_sv_GW, O, Sr_sv_GW and Ti_sv. The starting structure and the spin came from an earlier search over sites, shapes and spins, in r²SCAN and HSE06 in our DFT code. HSE06 relaxed it at that spin, aiming at forces under 0.05 eV/Å. Each method was then made self-consistent at that one structure and spin, from HSE06's orbitals. The contact term includes VASP's perturbative term for the core's polarisation at Mo, O and Ti, which VASP finds with a GGA's potential in every method. The calculation is scalar-relativistic, with no spin–orbit coupling, and so has no g shift and no orbital term. It has no vibrations either. Nuclear spins, moments and abundances are from EasySpin's table, after Stone (IAEA INDC(NDS)-0658 and 0650).", "lab_check": "For transition-metal guests' own nuclei, the method missed its check against 28 measured couplings: HSE06's median error in a coupling's size was 39%, with 8 within 30%. DD-PBE0's was 39%, r²SCAN's 51% and PBEsol's 48%. Even the 16 d³ and d⁵ ions of V to Fe, which have little orbital moment, were all too small in size in HSE06, by 30 to 57%. The 5 d⁷ and d⁸ ions of Co, Ni and Cu, whose orbital term is left out, were all too large, by 15 to 216%. For nuclei other than transition-metal guests' own, the method passed its check against 73 measured couplings of 45 centres: HSE06's median error in a coupling's size was 7%, with 65 within 30%. DD-PBE0's was 7%, r²SCAN's 10% and PBEsol's 19%. HSE06's median error in 16 measured quadrupole couplings' sizes was 8%, and 58 of 71 centres had the point group of their source's model. Signs weren't checked, and many of the measured values were read from abstracts or from others' tables. Another 8 measured centres have no finished calculation.", "known_error": "In tests in HSE06 on a few centres, the largest coupling of the atom with the most spin changed by up to 7% in a cell twice as large (5 centres, in SiC, AlN, Si₃N₄ and HfO₂), by up to 3% with a higher cutoff and finer grids (9 centres), and by under 1% when relaxed further (10). In the first two of those tests, weaker couplings changed by up to 11% and 6%. All of those were at the Γ point. For five more centres in smaller cells of InGaZnO₄, In₂O₃ and ZnO, three of them at a mean-value point, the higher cutoff and finer grids changed none by over 4%. In narrower gaps the spin reaches further, and the errors are larger: for Se⁺ in Si, in PBEsol, 512 sites on a mesh changed the nearest Si's coupling by about 20%, and a weaker one by over a factor of two. Each PAW file was tested on a few small radicals or free ions, against all-electron X2C in PySCF in the same functional, with the coupling's operator by our own code. Each isotope below has VASP's error in a for the worst test with s-like spin, and for the worst with pure p or d spin, whose a comes from polarisation alone, where there was such a test. Those errors are percentages of the all-electron HSE06 value, and a positive one lies on the side away from zero. With p or d spin, much of r²SCAN's and PBEsol's difference from HSE06 in a is this error in the core's treatment, so b and the atoms' spins compare the functionals more fairly. The field gradients weren't tested in that way. Quadrupole couplings of B, Zn, Ga, Ge and In may be somewhat off. Searching 47 defects again, with three times the random moves, found a state that was over 0.1 eV lower at 5 of their 154 stable charges (3%), all in oxides.", "definitions": "Couplings are for H = S·A·I, with the state's whole spin S, and include the sign of the isotope's magnetic moment. The isotropic part a is the contact term. The axial part b is half of the dipolar principal value of largest size, so an axial tensor has a + 2b along its axis and a − b across it. At g = 2, 28.0 MHz splits a line by 1 mT. Vzz is the electric field gradient's principal value of largest size, and η is |Vxx − Vyy|/|Vzz|. In the methods other than HSE06, b and Vzz are from the principal values whose axes lie nearest to HSE06's. An atom's spin is the net spin, in electrons, of all the space that is nearer to it than to any other atom, so a vacancy's is shared among its neighbours. The parts by angular momentum are those within its PAW sphere, which misses much of a diffuse orbital and can take in some of a neighbour's. Places are in Å from the defect's middle. They and the axes are in the Cartesian frame of the primitive cell below. A small v is a vacancy.", "notes": ["Spin lies in the d shell of Mo. Except in high-spin d⁵ and octahedral d³, the missing orbital term can change its couplings by up to a factor of three, or even their sign.", "In the search for starts, HSE06's perfect cell of this host gained energy by distorting, so some of the distortion here may be the host's own."], "structure_in_HSE06": {"in_words": "One Mo lies on a 6-fold site of Ti, with 6 O at 1.86 to 2.02 Å.", "atoms_as_element_x_y_z_spin": ["Mo 0.00 0.00 0.00 0.71", "O 1.34 1.29 0.12 -0.02", "O -1.40 -1.26 0.00 -0.01", "O -0.01 0.08 -1.94 0.06", "O 1.32 -1.45 -0.03 0.06", "O -1.37 1.45 0.07 0.05", "O -0.03 -0.08 2.02 0.04", "Sr -2.77 0.01 1.97 0.00", "Sr -2.76 0.02 -2.00 0.00", "Sr 0.03 -2.79 1.96 0.00", "Sr 0.03 -2.78 -1.99 0.00", "Sr 0.00 2.80 1.97 0.00", "Sr 2.82 -0.01 1.96 0.00", "Sr 0.02 2.79 -1.99 0.00", "Sr 2.81 0.01 -1.99 0.00"]}, "spin_on_all_atoms_by_element": {"HSE06": {"Mo": 0.71, "O": 0.19, "Sr": 0.01, "Ti": 0.1}, "DD-PBE0": {"Mo": 0.67, "O": 0.19, "Sr": 0.01, "Ti": 0.13}, "r²SCAN": {"Mo": 0.61, "O": 0.17, "Sr": 0.01, "Ti": 0.21}, "PBEsol": {"Mo": 0.47, "O": 0.19, "Sr": 0.02, "Ti": 0.33}}, "isotopes": {"⁹⁵Mo": {"I": "5/2", "γ/2π_MHz/T": -2.788, "Q_barn": -0.022, "natural_abundance_percent": 15.92, "tests_on_radicals": {"with pure d spin": {"all_electron_a_in_HSE06_MHz": 182, "VASP's_error_percent": {"HSE06": -7, "r²SCAN": -14, "PBEsol": -7}}}}, "¹⁷O": {"I": "5/2", "γ/2π_MHz/T": -5.774, "Q_barn": -0.0256, "natural_abundance_percent": 0.038, "tests_on_radicals": {"with s-like spin": {"all_electron_a_in_HSE06_MHz": -275, "VASP's_error_percent": {"HSE06": 3, "r²SCAN": 15, "PBEsol": 6}}, "with pure p spin": {"all_electron_a_in_HSE06_MHz": -58.8, "VASP's_error_percent": {"HSE06": 5, "r²SCAN": 69, "PBEsol": 19}}, "VASP's_error_in_b_in_HSE06_percent": 2}}, "⁴⁷Ti": {"I": "5/2", "γ/2π_MHz/T": -2.404, "Q_barn": 0.302, "natural_abundance_percent": 7.44, "tests_on_radicals": {"with pure d spin": {"all_electron_a_in_HSE06_MHz": 54.8, "VASP's_error_percent": {"HSE06": 21, "r²SCAN": -7}}, "with s-like spin": {"all_electron_a_in_HSE06_MHz": -40.1, "VASP's_error_percent": {"HSE06": -18, "r²SCAN": 28, "PBEsol": -20}}, "VASP's_error_in_b_in_HSE06_percent": 6}}}, "about_the_shells": "No symmetry was imposed on the runs. The approximate point group has those of the crystal's operations that keep the nearby atoms within 0.07 Å (0.2 Å in a flexible network, if its bonds match), and the main spins and their couplings within 15%, in HSE06 or on a mesh if one was run. Spins and tensors are averaged over it, since the supercell and its k-point often have less symmetry than the defect. Where they split like nuclei by more than that, the group found is too low. A shell is the nuclei of one element that lie about as far from the defect's middle and whose principal values match within about 5% of the largest, by symmetry or by chance. Its values are their mean, and its place, neighbours and axis are those of one of them. Only the defect's own atoms, those with the most spin and the most strongly coupled are given, and none that lies nearly as close to the defect's image in the next cell. The values are for one frozen structure, whose spin can be gathered on fewer atoms than ESR finds. A real centre that hops or tunnels between like distortions shows their average, and one on another of the host's sites may differ.", "approximate_point_group": "C1", "shells": [{"nucleus": "⁹⁵Mo", "count": 1, "role": "the defect's own and the one with the most spin in HSE06", "place_Å": "0.00 0.00 0.00", "neighbours": "6 O at 1.86 to 2.02 Å", "spin_on_each_atom": {"HSE06": 0.706, "DD-PBE0": 0.666, "r²SCAN": 0.613, "PBEsol": 0.466}, "spin_in_its_sphere_in_HSE06": {"s": 0.003, "d": 0.671, "f": 0.001}, "isotropic_a_MHz": {"HSE06": 86.4, "DD-PBE0": 80.2, "r²SCAN": 72.6, "PBEsol": 44.5}, "core's_part_of_a_in_HSE06_MHz": 17.0, "axial_b_MHz": {"HSE06": 32.0, "DD-PBE0": 30.1, "r²SCAN": 25.5, "PBEsol": 21.3}, "principal_values_in_HSE06_MHz": [150, 54.6, 54.3], "axis_of_b_in_HSE06": "0.73 0.68 0.04", "quadrupole_coupling_eQVzz/h_MHz": {"HSE06": -0.74, "DD-PBE0": -0.31, "r²SCAN": 0.61, "PBEsol": 1.85}, "η_in_HSE06": 0.33}, {"nucleus": "¹⁷O", "count": 1, "place_Å": "-0.01 0.08 -1.94", "from_the_nearest_atom_with_the_most_spin_Å": 1.94, "neighbours": "1 Mo at 1.94 Å, 1 Ti at 2.02 Å and 2 Sr at 2.72 to 2.76 Å", "spin_on_each_atom": {"HSE06": 0.06, "DD-PBE0": 0.059, "r²SCAN": 0.053, "PBEsol": 0.049}, "spin_in_its_sphere_in_HSE06": {"p": 0.033}, "isotropic_a_MHz": {"HSE06": -0.9, "DD-PBE0": -0.1, "r²SCAN": -4.25, "PBEsol": 1.63}, "core's_part_of_a_in_HSE06_MHz": 6.0, "axial_b_MHz": {"HSE06": -9.23, "DD-PBE0": -8.66, "r²SCAN": -7.48, "PBEsol": -6.39}, "principal_values_in_HSE06_MHz": [-19.4, 9.39, 7.26], "axis_of_b_in_HSE06": "-0.67 0.74 0.07", "quadrupole_coupling_eQVzz/h_MHz": {"HSE06": -1.91, "DD-PBE0": -1.75, "r²SCAN": -1.57, "PBEsol": -1.22}, "η_in_HSE06": 0.88}, {"nucleus": "¹⁷O", "count": 1, "place_Å": "1.32 -1.45 -0.03", "from_the_nearest_atom_with_the_most_spin_Å": 1.96, "neighbours": "1 Mo at 1.96 Å, 1 Ti at 1.99 Å and 2 Sr at 2.70 to 2.72 Å", "spin_on_each_atom": {"HSE06": 0.058, "DD-PBE0": 0.057, "r²SCAN": 0.052, "PBEsol": 0.048}, "spin_in_its_sphere_in_HSE06": {"p": 0.031}, "isotropic_a_MHz": {"HSE06": -0.7, "DD-PBE0": 0.01, "r²SCAN": -4.15, "PBEsol": 1.62}, "core's_part_of_a_in_HSE06_MHz": 5.66, "axial_b_MHz": {"HSE06": -8.6, "DD-PBE0": -8.12, "r²SCAN": -7.05, "PBEsol": -6.08}, "principal_values_in_HSE06_MHz": [-17.9, 8.79, 7.01], "axis_of_b_in_HSE06": "-0.07 0.00 1.00", "quadrupole_coupling_eQVzz/h_MHz": {"HSE06": -1.98, "DD-PBE0": -1.82, "r²SCAN": -1.65, "PBEsol": -1.31}, "η_in_HSE06": 0.57}, {"nucleus": "¹⁷O", "count": 1, "place_Å": "-1.37 1.45 0.07", "from_the_nearest_atom_with_the_most_spin_Å": 2.0, "neighbours": "1 Ti at 1.93 Å, 1 Mo at 2.00 Å and 2 Sr at 2.70 to 2.76 Å", "spin_on_each_atom": {"HSE06": 0.045, "DD-PBE0": 0.043, "r²SCAN": 0.039, "PBEsol": 0.035}, "spin_in_its_sphere_in_HSE06": {"p": 0.02}, "isotropic_a_MHz": {"HSE06": 0.73, "DD-PBE0": 1.21, "r²SCAN": -2.13, "PBEsol": 2.37}, "core's_part_of_a_in_HSE06_MHz": 3.67, "axial_b_MHz": {"HSE06": -5.98, "DD-PBE0": -5.5, "r²SCAN": -4.61, "PBEsol": -3.82}, "principal_values_in_HSE06_MHz": [-11.2, 7.37, 6.06], "axis_of_b_in_HSE06": "0.04 -0.12 0.99", "quadrupole_coupling_eQVzz/h_MHz": {"HSE06": -1.93, "DD-PBE0": -1.78, "r²SCAN": -1.61, "PBEsol": -1.31}, "η_in_HSE06": 0.27}, {"nucleus": "¹⁷O", "count": 1, "place_Å": "-0.03 -0.08 2.02", "from_the_nearest_atom_with_the_most_spin_Å": 2.02, "neighbours": "1 Ti at 1.91 Å, 1 Mo at 2.02 Å and 2 Sr at 2.71 to 2.74 Å", "spin_on_each_atom": {"HSE06": 0.038, "DD-PBE0": 0.036, "r²SCAN": 0.032, "PBEsol": 0.028}, "spin_in_its_sphere_in_HSE06": {"p": 0.013}, "isotropic_a_MHz": {"HSE06": 1.82, "DD-PBE0": 2.2, "r²SCAN": -0.59, "PBEsol": 3.0}, "core's_part_of_a_in_HSE06_MHz": 2.51, "axial_b_MHz": {"HSE06": -4.56, "DD-PBE0": -4.01, "r²SCAN": -3.16, "PBEsol": -2.47}, "principal_values_in_HSE06_MHz": [-7.3, 6.94, 5.83], "axis_of_b_in_HSE06": "-0.67 0.74 -0.06", "quadrupole_coupling_eQVzz/h_MHz": {"HSE06": -1.81, "DD-PBE0": -1.65, "r²SCAN": -1.5, "PBEsol": -1.2}, "η_in_HSE06": 0.21}, {"nucleus": "¹⁷O", "count": 1, "place_Å": "1.34 1.29 0.12", "from_the_nearest_atom_with_the_most_spin_Å": 1.86, "neighbours": "1 Mo at 1.86 Å, 1 Ti at 2.14 Å and 2 Sr at 2.69 to 2.73 Å", "spin_on_each_atom": {"HSE06": -0.016, "DD-PBE0": -0.015, "r²SCAN": -0.016, "PBEsol": -0.009}, "spin_in_its_sphere_in_HSE06": {"s": -0.001, "p": -0.021}, "isotropic_a_MHz": {"HSE06": 3.08, "DD-PBE0": 2.38, "r²SCAN": 2.97, "PBEsol": 1.27}, "core's_part_of_a_in_HSE06_MHz": -3.48, "axial_b_MHz": {"HSE06": -1.64, "DD-PBE0": -1.52, "r²SCAN": -1.45, "PBEsol": -1.01}, "principal_values_in_HSE06_MHz": [4.8, 4.64, -0.21], "axis_of_b_in_HSE06": "0.69 0.71 0.15", "quadrupole_coupling_eQVzz/h_MHz": {"HSE06": 0.49, "DD-PBE0": 0.52, "r²SCAN": 0.56, "PBEsol": 0.68}, "η_in_HSE06": 0.88}, {"nucleus": "¹⁷O", "count": 1, "place_Å": "-1.40 -1.26 0.00", "from_the_nearest_atom_with_the_most_spin_Å": 1.89, "neighbours": "1 Mo at 1.89 Å, 1 Ti at 2.10 Å and 2 Sr at 2.72 to 2.73 Å", "spin_on_each_atom": {"HSE06": -0.014, "DD-PBE0": -0.012, "r²SCAN": -0.014, "PBEsol": -0.008}, "spin_in_its_sphere_in_HSE06": {"s": -0.001, "p": -0.018}, "isotropic_a_MHz": {"HSE06": 2.74, "DD-PBE0": 2.13, "r²SCAN": 2.64, "PBEsol": 1.17}, "core's_part_of_a_in_HSE06_MHz": -3.0, "axial_b_MHz": {"HSE06": -1.46, "DD-PBE0": -1.36, "r²SCAN": -1.31, "PBEsol": -0.93}, "principal_values_in_HSE06_MHz": [4.25, 4.15, -0.17], "axis_of_b_in_HSE06": "0.76 0.64 -0.09", "quadrupole_coupling_eQVzz/h_MHz": {"HSE06": -0.54, "DD-PBE0": -0.47, "r²SCAN": -0.43, "PBEsol": -0.36}, "η_in_HSE06": 0.38}, {"nucleus": "⁴⁷Ti", "count": 1, "place_Å": "0.02 -0.03 3.92", "from_the_nearest_atom_with_the_most_spin_Å": 3.92, "neighbours": "6 O at 1.89 to 2.02 Å", "spin_on_each_atom": {"HSE06": 0.022, "DD-PBE0": 0.03, "r²SCAN": 0.043, "PBEsol": 0.058}, "spin_in_its_sphere_in_HSE06": {"d": 0.022}, "isotropic_a_MHz": {"HSE06": 1.65, "DD-PBE0": 1.94, "r²SCAN": 1.26, "PBEsol": 2.88}, "core's_part_of_a_in_HSE06_MHz": 1.28, "axial_b_MHz": {"HSE06": 0.38, "DD-PBE0": 0.53, "r²SCAN": 0.75, "PBEsol": 1.04}, "principal_values_in_HSE06_MHz": [2.42, 1.3, 1.24], "axis_of_b_in_HSE06": "0.73 0.68 -0.03", "quadrupole_coupling_eQVzz/h_MHz": {"HSE06": 2.69, "DD-PBE0": 3.11, "r²SCAN": 3.72, "PBEsol": 4.45}, "η_in_HSE06": 0.75}], "agreement_between_methods": {"about": "Each is against HSE06. The overlap is 1 − Σ|s − s′|/Σ(|s| + |s′|) over all atoms, and is 1 where their spins are the same. The counts and the mean are over the shells above that have a principal value of 5 MHz or more in HSE06, and the mean is of the changes' sizes, in the principal value whose axis lies nearest to that of HSE06's largest.", "DD-PBE0": {"overlap_of_the_atoms'_spins": 0.96, "shells_with_the_same_sign_of_a": "4 of 5", "same_strongest_shell": true, "mean_change_in_the_largest_principal_value_percent": 12}, "r²SCAN": {"overlap_of_the_atoms'_spins": 0.88, "shells_with_the_same_sign_of_a": "3 of 5", "same_strongest_shell": true, "mean_change_in_the_largest_principal_value_percent": 5}, "PBEsol": {"overlap_of_the_atoms'_spins": 0.73, "shells_with_the_same_sign_of_a": "3 of 5", "same_strongest_shell": true, "mean_change_in_the_largest_principal_value_percent": 50}}, "host_crystal": {"space_group": "I4/mcm", "primitive_cell_Å": ["-5.5178 0.0000 0.0000", "0.0000 -5.5178 0.0000", "2.7589 2.7589 3.9129"], "supercell_matrix": [[-2, 1, 0], [-1, -1, 1], [2, 1, 3]], "nearest_image_Å": 12.3}, "run_times": ["a rough start in PBEsol or PBEsol+U, an HSE06 relaxation, and the couplings in HSE06 and then in the three other methods, in VASP (130 atoms): 12,277 s on 16 vCPUs (AMD EPYC)."]}